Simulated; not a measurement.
{"formula": "Sr2MnPdO6", "space_group": "R-3m", "property": "magnetic ground state among collinear orders", "method": {"name": "r²SCAN+U (U = 1.7 eV on Mn)", "program": "dft", "known_error": "On oxides and halides with a U in our tests, it told rightly whether a magnet has a net moment or is an antiferromagnet in 158 of 184, missed measured ordered moments by 0.3 μB on average, and gave an order to 10 of 11 that really have none. Its competing phases and elements may have used any of our builds. Put on one zero, their energies agreed within 0.13 meV per atom in nine of ten, but about one magnetic run in fifty ended in another state."}, "notes": ["The moments are spins alone, and a site's is that within a sphere whose radius is about 0.4 of its atom's shortest bond.", "A label such as Mn1 counts that element's sites, in the structure's order.", "In our tests on oxides, the gap in r²SCAN with a U missed measured ones by 0.5 eV on average, and was about as often too wide as too narrow."], "caution": "Some of these results are doubtful; see the notes after them.", "values": {"magnetic_order": "antiferromagnetic", "kind_of_order_is_decided_in_this_method": true, "net_moment_μB_per_formula_unit": 0.0, "site_moments_μB": {"Mn1": [2.53, -2.53], "Mn2": [2.59, -2.59]}, "list_of_orders": [{"order": "the ground state's order (spins opposed in 2/3 of the Mn1–Mn1 pairs at 5.52 Å, 2/3 of the Mn2–Mn2 pairs at 5.52 Å and 2/3 of the Mn1–Mn2 pairs at 5.68 Å)", "energy_meV_per_magnetic_atom": -3.5}, {"order": "spins opposed in none of the Mn1–Mn1 pairs at 5.52 Å, none of the Mn2–Mn2 pairs at 5.52 Å and all of the Mn1–Mn2 pairs at 5.68 Å", "energy_meV_per_magnetic_atom": -3.1}, {"order": "spins opposed in 2/3 of the Mn1–Mn1 pairs at 5.52 Å, 2/3 of the Mn2–Mn2 pairs at 5.52 Å and half of the Mn1–Mn2 pairs at 5.68 Å", "energy_meV_per_magnetic_atom": -2.9}, {"order": "parallel spins", "energy_meV_per_magnetic_atom": 0}]}, "structure": {"cell": {"a": 5.517, "c": 28.199}, "sites": [["Sr", "6c", 0, 0, 0.1193], ["Sr", "6c", 0, 0, 0.2922], ["Mn", "3a", 0, 0, 0], ["Mn", "3b", 0, 0, 0.5], ["Pd", "6c", 0, 0, 0.411], ["O", "18h", 0.1588, 0.8412, 0.0395], ["O", "18h", 0.1554, 0.8446, 0.4576]], "relaxed_in": "r²SCAN+U (U = 1.7 eV on Mn)", "starting_structure": "a calculated one from the Alexandria database"}, "ground_state": {"method": "r²SCAN+U", "program": "dft", "energy_above_hull_meV_per_atom": 58}, "notes_on_the_results": {"notes": ["By their coarse meshes of k-points, the list's energies can be several meV off.", "Spins are opposed in 2/3 of the Mn1–Mn1 pairs at 5.52 Å and in 2/3 of the Mn2–Mn2 pairs at 5.52 Å. The spins form alternating (110) layers, 2.8 Å apart.", "This is the lowest state found from eight collinear starts. The list's distances and energies, per Mn, are from rougher runs with fewer k-points, on the structure relaxed from parallel spins. With the full k-points, and relaxed only where that promised a gain, this state lies 3.5 meV per Mn below parallel spins. Relaxing this order promised next to no gain, so its structure is the one to which the parallel start relaxed. The list leaves out further states, from −2.5 up."]}}